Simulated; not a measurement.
{"formula": "Co2Ge3Se3", "space_group": "R-3", "property": "electric field gradients and quadrupole couplings", "method": {"name": "r²SCAN", "program": "dft", "known_error": "In our tests on 74 crystals, 83 quadrupole couplings of various elements lay typically 10% from the measured ones, and within 25% four times in five, though small ones can be far off."}, "notes": ["The gradients are for atoms at rest. Vzz is the tensor's principal value of largest size. A coupling is the size of eQVzz/h, for the isotope's tabulated quadrupole moment Q (Stone, IAEA, INDC(NDS)-0833, 2021). A site's number counts its element's sites in the structure's order."], "caution": "Some of these results are doubtful; see the notes after them.", "values": {"sites": {"Co1": {"Vzz_1e21_V_per_m2": -1.95, "asymmetry": 0.0, "Vzz_axis": "along c", "isotope": "59Co", "quadrupole_coupling_size_MHz": 19.8, "highest_NQR_line_MHz": 4.25}, "Co2": {"Vzz_1e21_V_per_m2": -1.38, "asymmetry": 0.76, "Vzz_axis": "at 53° to its shortest bond (to Ge)", "isotope": "59Co", "quadrupole_coupling_size_MHz": 14.1, "highest_NQR_line_MHz": 2.83}, "Ge1": {"Vzz_1e21_V_per_m2": -22.6, "asymmetry": 0.5, "isotope": "73Ge", "quadrupole_coupling_size_MHz": 107, "highest_NQR_line_MHz": 17.5}, "Ge2": {"Vzz_1e21_V_per_m2": -22.5, "asymmetry": 0.48, "isotope": "73Ge", "quadrupole_coupling_size_MHz": 106, "highest_NQR_line_MHz": 17.4}, "Se1": {"Vzz_1e21_V_per_m2": 5.16, "asymmetry": 0.81}, "Se2": {"Vzz_1e21_V_per_m2": 4.04, "asymmetry": 0.48}}}, "structure": {"cell": {"a": 11.719, "c": 14.382}, "sites": [["Co", "6c", 0, 0, 0.2499], ["Co", "18f", 0.0009, 0.5001, 0.2517], ["Ge", "18f", 0.0039, 0.167, 0.8396], ["Ge", "18f", 0.0575, 0.7864, 0.4433], ["Se", "18f", 0.0186, 0.1803, 0.3344], ["Se", "18f", 0.0541, 0.601, 0.6006]], "relaxed_in": "r²SCAN", "starting_structure": "a measured one from the Crystallography Open Database"}, "ground_state": {"method": "r²SCAN", "program": "dft", "energy_above_hull_meV_per_atom": 0, "magnetic_order": "none"}, "notes_on_the_results": {"notes": ["By Löwdin's projections, Co1's d orbitals hold 7.96 electrons, and dxy + dx²−y² − (dxz + dyz)/2 − dz² is −0.06, with z along the axis of Vzz; Co2's d orbitals hold 7.97 electrons, and dxy + dx²−y² − (dxz + dyz)/2 − dz² is −0.07, with z along the axis of Vzz. These counts move charge from anions to cations, so they compare only between sites with like neighbours, and to about 0.03 electron. A positive imbalance makes Vzz more positive, but uneven p orbitals, which aren't counted, often outweigh it.", "Where the asymmetry is near 1, Vzz's sign and axis say little.", "The remaining notes are on the crystal's structure and ground state.", "An atom of Co has a shortest bond of 2.35 Å, against 2.10 in the starting structure.", "The crystal's relaxation began in space group R3 with 32 atoms in the primitive cell, and ended within 0.03 Å of the higher symmetry of space group R-3.", "At its size, the gap in r²SCAN is typically 20 to 40% too narrow, by our tests, and can be under half the real one."]}, "run_times": {"this_property": ["r²SCAN single point with electric field gradients (32 atoms, 81 k-points): 25 s on 16 vCPUs (AMD EPYC).", "r²SCAN single point (32 atoms, 81 k-points): 32 s on 16 vCPUs (AMD EPYC).", "Together these used 15 vCPU-minutes."]}}